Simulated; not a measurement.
{"material": "HfAl₃ on InGaP₂(110)", "family": "metallic compounds on III–V and II–VI semiconductors", "design": {"semiconductor": "InGaP2", "face": "(110)", "contact": "HfAl3"}, "name": "HfAl₃ on InGaP₂(110)", "semiconductor": "InGaP2", "semiconductor_face": "(110)", "contact": "HfAl3", "contact_structure": "D0₂₃", "contact_space_group": "I4/mmm", "spin": "none, so any magnetic order is left out", "terminating_element": null, "segregated_element": null, "method": "Periodic cells of alternating semiconductor and contact, each with two interfaces and its own orientation of the contact, which takes the strain. The learned potential PET-MAD chose each cell's endings and arrangement. Our DFT code then relaxed all but the semiconductor's middle in r²SCAN (PAW, 480 eV). A barrier joins r²SCAN's Fermi level to the bulk's HSE06 band edges through the electrostatic potential in that middle, with spin–orbit coupling in the valence edge. It and the interface energy are means of the cell's two interfaces. The interface energy is against the bulk semiconductor and the strained contact, whose strain energy is the learned potential's, at the chemical potentials given, which are in the middle of any range that is left free, and against the pure element for any added atoms. That with no reservoir has each cell at the potentials that favour it least, of those that the two crystals allow with the difference between the two mixed elements held as given. A relaxation has settled once its forces are under 0.12 eV/Å and the next step promises under 0.03 eV, or once they are under 0.35 eV/Å and two steps have gained under 0.03 eV.", "check_against_measurements": {"summary": "This method failed its comparison with measurements on such contacts. Against 47 published barriers of cleanly laid contacts on III–V crystals, nearly all pure metals and two on an antimony-covered face, it was 0.30 eV off (root mean square), and 0.19 eV too low on average. The difference between two contacts on one crystal was 0.22 eV off, which is worse than the 0.17 eV of predicting none, though the difference between two semiconductors under one metal did beat that. These compounds, the ordered alloys and interface energies are unchecked. So these values are this method's, and aren't known to be a real contact's.", "properties": {}}, "notes": ["every interface is clean and at 0 K; the search lets the outer 3 to 4 Å of each crystal mix, which for a reactive metal can take up most or all of the contact, as that may be only 11 Å thick", "the search is short and can miss the lowest arrangement, and the barriers have no image lowering or band bending", "the k-mesh is shifted to leave out the zone's centre, so states at a band's very edge aren't sampled; a negative barrier means that the Fermi level lies in the band, and its size is rough", "VASP supplied the band edges' small steps from the k-mesh to the true extrema, and the spin–orbit shift", "the two mixed elements' chemical potentials differ as the energies of formation of InP and GaP do, or as nearly as the contact allows", "InGaP₂ is an ordered crystal, which stands for the alloy with equal parts"], "caution": "Some of these results are doubtful; see the notes after them.", "electron_barrier_eV": 0.76, "hole_barrier_eV": 0.97, "hse06_band_gap_eV": 1.73, "interface_energy_J_per_m2": 1.04, "interface_energy_with_no_reservoir_J_per_m2": 1.38, "values_are": "means over the cells", "cells_without_a_result": 0, "barrier_standard_error_eV": 0.09, "barrier_standard_error_is": "from these cells' scatter", "chemical_potentials_against_the_elements_eV": {"In": -0.35, "Ga": -0.64, "P": -0.35, "Hf": -0.88, "Al": -0.29}, "cells": [{"contact_face": "(001)", "contact_strains_percent": [0.7, -4.2], "area_angstrom2": 91.5, "formula": "Al60Ga24Hf25In25P52", "electron_barrier_eV": 0.59, "hole_barrier_eV": 1.14, "interface_energy_J_per_m2": 0.94, "k_mesh": [4, 2, 1], "largest_force_eV_per_angstrom": 0.054, "relaxation_settled": true, "thickest_mixed_layer_angstrom": 1.8, "contact_atoms": 85, "contact_atoms_over_3.6_angstrom_from_the_semiconductors": 56, "structure_from_the_learned_potential": {"lattice_angstrom": [[8.004, 0.0, 0.0], [0.0, 11.427, 0.0], [1.936, -4.142, 40.311]], "species": ["Al", "Al", "Al", "Al", "Al", "Al", "Al", "Al", "Al", "Al", "Al", "Al", "Al", "Al", "Al", "Al", "Hf", "Hf", "Hf", "Hf", "Al", "Al", "Hf", "Hf", "P", "P", "P", "In", "Al", "P", "P", "In", "In", "In", "Ga", "Ga", "P", "P", "P", "P", "Ga", "Ga", "In", "In", "P", "P", "In", "In", "P", "P", "Ga", "P", "Ga", "P", "Ga", "P", "Ga", "P", "P", "In", "P", "In", "P", "In", "P", "In", "Ga", "P", "Ga", "P", "Ga", "P", "Ga", "P", "P", "In", "P", "In", "P", "In", "P", "In", "Ga", "P", "Ga", "P", "Ga", "P", "Ga", "P", "P", "In", "P", "In", "P", "In", "P", "In", "Ga", "P", "Ga", "P", "Ga", "P", "Ga", "P", "P", "P", "P", "In", "In", "In", "In", "P", "Ga", "Ga", "P", "P", "Ga", "Ga", "Hf", "In", "P", "P", "P", "P", "P", "Hf", "Hf", "Hf", "Hf", "Hf", "Hf", "Al", "Al", "Al", "Al", "Al", "Al", "Al", "Al", "Al", "Al", "Al", "Al", "Al", "Al", "Al", "Al", "Al", "Al", "Al", "Al", "Al", "Al", "Al", "Hf", "Hf", "Hf", "Hf", "Hf", "Hf", "Al", "Al", "Al", "Al", "Al", "Al", "Al", "Al", "Al", "Al", "Al", "Al", "Hf", "Hf", "Hf", "Hf", "Hf", "Hf", "Al", "Al", "Al", "Al", "Al", "Al"], "cartesian_positions_angstrom": [[6.044, 0.265, -16.735], [0.07, 2.199, -16.689], [3.991, 2.201, -16.697], [4.032, 9.792, -16.668], [0.035, 9.807, -16.663], [6.043, 4.181, -16.644], [2.026, 0.337, -16.67], [6.039, 7.825, -16.585], [2.026, 7.823, -16.587], [4.023, 6.011, -16.595], [0.038, 6.0, -16.564], [2.029, 4.134, -16.579], [6.038, 2.135, -14.932], [2.034, 9.842, -14.827], [6.044, 9.831, -14.791], [2.025, 2.196, -14.513], [4.096, 4.058, -14.42], [0.04, 0.282, -14.398], [7.977, 4.02, -14.347], [4.049, 0.274, -14.409], [6.045, 6.024, -14.286], [2.022, 5.981, -14.295], [0.047, 7.981, -14.285], [4.017, 7.965, -14.294], [8.014, 5.908, -12.618], [3.908, 2.218, -12.692], [4.005, 5.863, -12.626], [6.609, 2.409, -12.206], [2.055, 0.463, -12.338], [3.987, 10.208, -12.173], [0.016, 10.262, -12.167], [6.033, 8.419, -12.067], [2.001, 8.458, -12.056], [1.92, 3.795, -11.68], [3.921, 5.831, -10.09], [0.006, 5.912, -10.072], [1.972, 1.129, -10.055], [6.072, 1.228, -9.999], [5.96, 7.094, -9.94], [1.994, 7.179, -9.908], [4.063, 11.354, -9.982], [7.99, 11.27, -9.889], [6.017, 2.867, -8.035], [2.001, 2.866, -8.054], [4.005, 4.426, -8.102], [0.005, 4.446, -8.117], [5.988, 8.572, -7.939], [2.034, 8.639, -7.905], [4.038, 10.133, -7.965], [7.99, 10.059, -7.907], [8.004, 0.0, -6.003], [6.003, 7.021, -6.003], [8.004, 5.714, -6.003], [6.003, 1.308, -6.003], [4.002, 0.0, -6.003], [2.001, 7.021, -6.003], [4.002, 5.714, -6.003], [2.001, 1.308, -6.003], [8.004, 10.119, -4.002], [6.003, 8.57, -4.002], [8.004, 4.406, -4.002], [6.003, 2.857, -4.002], [4.002, 10.119, -4.002], [2.001, 8.57, -4.002], [4.002, 4.406, -4.002], [2.001, 2.857, -4.002], [8.004, 0.0, -2.001], [6.003, 7.021, -2.001], [8.004, 5.714, -2.001], [6.003, 1.308, -2.001], [4.002, 0.0, -2.001], [2.001, 7.021, -2.001], [4.002, 5.714, -2.001], [2.001, 1.308, -2.001], [8.004, 10.119, 0.0], [6.003, 8.57, 0.0], [8.004, 4.406, 0.0], [6.003, 2.857, 0.0], [4.002, 10.119, 0.0], [2.001, 8.57, 0.0], [4.002, 4.406, 0.0], [2.001, 2.857, 0.0], [8.004, 0.0, 2.001], [6.003, 7.021, 2.001], [8.004, 5.714, 2.001], [6.003, 1.308, 2.001], [4.002, 0.0, 2.001], [2.001, 7.021, 2.001], [4.002, 5.714, 2.001], [2.001, 1.308, 2.001], [8.004, 10.119, 4.002], [6.003, 8.57, 4.002], [8.004, 4.406, 4.002], [6.003, 2.857, 4.002], [4.002, 10.119, 4.002], [2.001, 8.57, 4.002], [4.002, 4.406, 4.002], [2.001, 2.857, 4.002], [8.004, 0.0, 6.003], [6.003, 7.021, 6.003], [8.004, 5.714, 6.003], [6.003, 1.308, 6.003], [4.002, 0.0, 6.003], [2.001, 7.021, 6.003], [4.002, 5.714, 6.003], [2.001, 1.308, 6.003], [4.027, 4.149, 7.702], [7.987, 4.445, 7.985], [-0.001, 10.18, 8.004], [6.025, 8.586, 8.008], [1.936, 2.798, 8.032], [1.983, 8.597, 8.016], [6.085, 2.737, 8.143], [4.021, 10.264, 8.169], [4.009, 5.393, 9.593], [0.003, 5.905, 9.862], [5.731, 6.905, 10.046], [2.272, 6.888, 10.045], [7.945, 11.211, 10.235], [4.095, 0.491, 10.542], [3.98, 9.005, 10.48], [1.795, 1.979, 10.613], [6.268, 1.696, 10.614], [1.541, 9.486, 11.123], [6.382, 9.578, 11.169], [3.91, 3.888, 11.409], [7.954, 5.612, 12.21], [6.162, 3.762, 12.718], [6.105, 7.487, 12.717], [2.175, 11.346, 12.72], [1.86, 7.472, 12.735], [5.831, 11.423, 12.813], [1.776, 3.918, 12.882], [0.045, 1.765, 12.899], [3.998, 5.665, 13.032], [-0.022, 9.52, 13.063], [3.94, 2.016, 13.099], [4.002, 9.324, 13.278], [5.977, 1.886, 15.041], [1.953, 1.878, 15.042], [7.969, 11.397, 15.018], [5.987, 5.648, 15.067], [7.968, 7.549, 15.06], [1.96, 9.459, 15.077], [7.959, 3.758, 15.098], [5.993, 9.465, 15.095], [1.956, 5.676, 15.113], [3.974, 11.389, 15.105], [3.952, 3.803, 15.1], [3.979, 7.51, 15.13], [1.962, 3.765, 17.25], [1.968, 11.385, 17.231], [1.964, 7.566, 17.253], [5.97, 3.756, 17.236], [5.969, 11.387, 17.245], [5.973, 7.572, 17.248], [3.964, 1.865, 17.295], [3.967, 9.476, 17.32], [3.977, 5.665, 17.324], [7.97, 1.853, 17.297], [7.975, 9.482, 17.29], [7.961, 5.664, 17.331], [7.967, 3.75, 19.381], [7.967, 11.389, 19.368], [7.969, 7.574, 19.369], [3.965, 3.75, 19.385], [3.967, 11.394, 19.374], [3.966, 7.569, 19.376], [1.967, 5.656, 19.382], [1.968, 1.857, 19.376], [1.964, 9.485, 19.369], [5.967, 5.658, 19.382], [5.966, 1.857, 19.376], [5.971, 9.484, 19.368], [7.971, 5.651, 21.436], [7.977, 1.863, 21.458], [7.976, 9.486, 21.424], [3.973, 5.656, 21.446], [3.966, 1.858, 21.47], [3.967, 9.489, 21.426], [1.971, 3.752, 21.517], [1.971, 11.394, 21.511], [1.972, 7.567, 21.459], [5.969, 3.746, 21.514], [5.969, 11.393, 21.498], [5.968, 7.573, 21.469]]}, "structure_relaxed_in_r2scan": {"lattice_angstrom": [[8.004, 0.0, 0.0], [0.0, 11.427, 0.0], [1.961, -4.207, 40.297]], "species": ["Al", "Al", "Al", "Al", "Al", "Al", "Al", "Al", "Al", "Al", "Al", "Al", "Al", "Al", "Al", "Al", "Hf", "Hf", "Hf", "Hf", "Al", "Al", "Hf", "Hf", "P", "P", "P", "In", "Al", "P", "P", "In", "In", "In", "Ga", "Ga", "P", "P", "P", "P", "Ga", "Ga", "In", "In", "P", "P", "In", "In", "P", "P", "Ga", "P", "Ga", "P", "Ga", "P", "Ga", "P", "P", "In", "P", "In", "P", "In", "P", "In", "Ga", "P", "Ga", "P", "Ga", "P", "Ga", "P", "P", "In", "P", "In", "P", "In", "P", "In", "Ga", "P", "Ga", "P", "Ga", "P", "Ga", "P", "P", "In", "P", "In", "P", "In", "P", "In", "Ga", "P", "Ga", "P", "Ga", "P", "Ga", "P", "P", "P", "P", "In", "In", "In", "In", "P", "Ga", "Ga", "P", "P", "Ga", "Ga", "Hf", "In", "P", "P", "P", "P", "P", "Hf", "Hf", "Hf", "Hf", "Hf", "Hf", "Al", "Al", "Al", "Al", "Al", "Al", "Al", "Al", "Al", "Al", "Al", "Al", "Al", "Al", "Al", "Al", "Al", "Al", "Al", "Al", "Al", "Al", "Al", "Hf", "Hf", "Hf", "Hf", "Hf", "Hf", "Al", "Al", "Al", "Al", "Al", "Al", "Al", "Al", "Al", "Al", "Al", "Al", "Hf", "Hf", "Hf", "Hf", "Hf", "Hf", "Al", "Al", "Al", "Al", "Al", "Al"], "cartesian_positions_angstrom": [[6.017, 0.326, -16.754], [0.048, 2.258, -16.679], [3.98, 2.259, -16.695], [4.024, 9.847, -16.672], [0.017, 9.859, -16.671], [6.034, 4.229, -16.637], [2.023, 0.388, -16.695], [6.022, 7.885, -16.579], [2.013, 7.876, -16.585], [4.012, 6.062, -16.574], [0.019, 6.054, -16.563], [2.004, 4.188, -16.589], [6.007, 2.178, -14.932], [2.029, 9.894, -14.858], [6.022, 9.915, -14.787], [2.03, 2.234, -14.571], [4.053, 4.106, -14.419], [0.041, 0.342, -14.382], [7.975, 4.052, -14.352], [4.025, 0.328, -14.39], [6.01, 6.064, -14.27], [2.01, 6.044, -14.236], [0.016, 8.062, -14.278], [4.011, 8.046, -14.271], [7.947, 5.948, -12.622], [3.9, 2.308, -12.666], [4.016, 5.881, -12.586], [6.586, 2.28, -12.27], [2.06, 0.52, -12.348], [3.949, 10.211, -12.199], [0.002, 10.258, -12.195], [6.018, 8.403, -12.037], [1.978, 8.476, -12.033], [1.767, 3.735, -11.692], [3.971, 5.849, -10.095], [0.072, 5.838, -10.088], [1.982, 1.06, -10.034], [6.099, 1.209, -10.008], [6.018, 7.067, -9.918], [2.017, 7.167, -9.906], [4.095, 11.317, -9.992], [7.992, 11.223, -9.887], [6.022, 2.858, -8.051], [2.007, 2.842, -8.088], [4.006, 4.413, -8.112], [0.015, 4.425, -8.083], [5.991, 8.565, -7.942], [2.037, 8.632, -7.914], [4.043, 10.122, -7.956], [7.991, 10.039, -7.885], [8.004, 0.0, -6.003], [6.003, 7.021, -6.003], [8.004, 5.714, -6.003], [6.003, 1.308, -6.003], [4.002, 0.0, -6.003], [2.001, 7.021, -6.003], [4.002, 5.714, -6.003], [2.001, 1.308, -6.003], [8.004, 10.119, -4.002], [6.003, 8.57, -4.002], [8.004, 4.406, -4.002], [6.003, 2.857, -4.002], [4.002, 10.119, -4.002], [2.001, 8.57, -4.002], [4.002, 4.406, -4.002], [2.001, 2.857, -4.002], [8.004, 0.0, -2.001], [6.003, 7.021, -2.001], [8.004, 5.714, -2.001], [6.003, 1.308, -2.001], [4.002, 0.0, -2.001], [2.001, 7.021, -2.001], [4.002, 5.714, -2.001], [2.001, 1.308, -2.001], [8.004, 10.119, 0.0], [6.003, 8.57, 0.0], [8.004, 4.406, 0.0], [6.003, 2.857, 0.0], [4.002, 10.119, 0.0], [2.001, 8.57, 0.0], [4.002, 4.406, 0.0], [2.001, 2.857, 0.0], [8.004, 0.0, 2.001], [6.003, 7.021, 2.001], [8.004, 5.714, 2.001], [6.003, 1.308, 2.001], [4.002, 0.0, 2.001], [2.001, 7.021, 2.001], [4.002, 5.714, 2.001], [2.001, 1.308, 2.001], [8.004, 10.119, 4.002], [6.003, 8.57, 4.002], [8.004, 4.406, 4.002], [6.003, 2.857, 4.002], [4.002, 10.119, 4.002], [2.001, 8.57, 4.002], [4.002, 4.406, 4.002], [2.001, 2.857, 4.002], [8.004, 0.0, 6.003], [6.003, 7.021, 6.003], [8.004, 5.714, 6.003], [6.003, 1.308, 6.003], [4.002, 0.0, 6.003], [2.001, 7.021, 6.003], [4.002, 5.714, 6.003], [2.001, 1.308, 6.003], [4.001, 4.141, 7.688], [7.941, 4.444, 7.978], [-0.004, 10.19, 8.006], [6.021, 8.585, 8.019], [1.89, 2.827, 8.017], [1.98, 8.599, 8.037], [6.045, 2.723, 8.151], [4.016, 10.236, 8.168], [3.984, 5.382, 9.579], [-0.019, 5.871, 9.897], [5.715, 6.901, 10.041], [2.257, 6.892, 10.049], [7.931, 11.222, 10.257], [4.116, 0.561, 10.593], [3.995, 9.05, 10.5], [1.805, 1.976, 10.589], [6.333, 1.71, 10.617], [1.572, 9.544, 11.088], [6.406, 9.576, 11.129], [3.93, 3.844, 11.359], [7.965, 5.628, 12.27], [6.217, 3.747, 12.658], [6.11, 7.502, 12.706], [2.207, 11.347, 12.745], [1.876, 7.489, 12.71], [5.834, 11.41, 12.802], [1.793, 3.944, 12.855], [0.087, 1.763, 12.974], [4.025, 5.627, 13.017], [-0.009, 9.527, 13.065], [3.953, 2.05, 13.157], [4.013, 9.323, 13.336], [6.017, 1.876, 15.048], [1.956, 1.862, 15.06], [7.984, 11.379, 15.068], [6.014, 5.655, 15.085], [7.982, 7.542, 15.092], [1.973, 9.458, 15.09], [7.984, 3.756, 15.108], [6.018, 9.46, 15.108], [1.956, 5.687, 15.122], [3.993, 11.393, 15.122], [3.958, 3.819, 15.129], [3.998, 7.487, 15.164], [1.97, 3.755, 17.254], [1.98, 11.384, 17.238], [1.976, 7.558, 17.258], [5.987, 3.749, 17.248], [5.983, 11.381, 17.232], [5.985, 7.562, 17.258], [3.981, 1.854, 17.284], [3.979, 9.475, 17.308], [3.984, 5.655, 17.312], [7.98, 1.843, 17.299], [7.986, 9.474, 17.289], [7.976, 5.656, 17.332], [7.978, 3.738, 19.385], [7.984, 11.381, 19.372], [7.981, 7.569, 19.376], [3.977, 3.738, 19.384], [3.975, 11.39, 19.366], [3.978, 7.565, 19.377], [1.98, 5.647, 19.387], [1.976, 1.849, 19.38], [1.975, 9.483, 19.368], [5.978, 5.647, 19.387], [5.976, 1.848, 19.377], [5.981, 9.48, 19.369], [7.98, 5.64, 21.435], [7.978, 1.86, 21.462], [7.976, 9.481, 21.421], [3.976, 5.642, 21.441], [3.975, 1.848, 21.471], [3.978, 9.486, 21.419], [1.978, 3.743, 21.538], [1.972, 11.389, 21.507], [1.98, 7.56, 21.478], [5.976, 3.74, 21.535], [5.978, 11.389, 21.52], [5.974, 7.559, 21.484]]}}, {"contact_face": "(001)", "contact_strains_percent": [6.8, 1.7], "area_angstrom2": 68.6, "formula": "Al61Ga18Hf20In18P39", "electron_barrier_eV": 0.9, "hole_barrier_eV": 0.83, "interface_energy_J_per_m2": 1.04, "rough_electron_barriers_at_the_semiconductors_upper_and_lower_faces_from_the_field_in_its_middle_eV": [0.85, 0.96], "k_mesh": [6, 2, 1], "largest_force_eV_per_angstrom": 0.101, "relaxation_settled": true, "thickest_mixed_layer_angstrom": 0.0, "contact_atoms": 81, "contact_atoms_over_3.6_angstrom_from_the_semiconductors": 64, "structure_from_the_learned_potential": {"lattice_angstrom": [[0.0, 5.714, 0.0], [-12.006, 0.0, 0.0], [0.995, -1.955, 46.097]], "species": ["Al", "Al", "Al", "Al", "Al", "Al", "Al", "Al", "Al", "Hf", "Al", "Al", "Al", "Al", "Hf", "Hf", "Hf", "P", "P", "P", "P", "P", "P", "Ga", "Ga", "Ga", "In", "In", "In", "P", "P", "P", "Ga", "P", "Ga", "P", "Ga", "P", "P", "In", "P", "In", "P", "In", "Ga", "P", "Ga", "P", "Ga", "P", "P", "In", "P", "In", "P", "In", "Ga", "P", "Ga", "P", "Ga", "P", "P", "In", "P", "In", "P", "In", "Ga", "P", "Ga", "P", "Ga", "P", "P", "P", "P", "In", "In", "In", "Ga", "Ga", "P", "P", "P", "Ga", "P", "P", "In", "In", "In", "P", "Al", "Al", "Al", "Al", "Al", "Al", "Al", "Al", "Al", "Al", "Al", "Al", "Hf", "Hf", "Hf", "Hf", "Al", "Al", "Al", "Al", "Al", "Al", "Al", "Al", "Hf", "Hf", "Hf", "Hf", "Al", "Al", "Al", "Al", "Al", "Al", "Al", "Al", "Al", "Al", "Al", "Al", "Al", "Al", "Al", "Al", "Hf", "Hf", "Hf", "Hf", "Al", "Al", "Al", "Al", "Al", "Al", "Al", "Al", "Hf", "Hf", "Hf", "Hf", "Al", "Al", "Al", "Al"], "cartesian_positions_angstrom": [[-6.109, 1.229, -15.341], [-9.877, 1.226, -15.336], [-3.344, 0.906, -15.312], [-0.63, 0.891, -15.335], [-3.363, 3.834, -15.266], [-0.632, 3.838, -15.293], [-6.068, 4.176, -15.219], [-9.926, 4.173, -15.209], [-7.994, 2.711, -14.504], [-7.988, 5.633, -13.525], [-10.924, 5.816, -13.034], [-5.029, 5.815, -13.058], [-3.248, 2.25, -12.902], [-0.666, 2.27, -12.99], [-1.974, 5.229, -12.978], [-9.853, 2.759, -12.466], [-6.1, 2.76, -12.494], [-4.024, 4.176, -11.661], [-11.944, 4.166, -11.66], [-7.972, 4.121, -11.47], [-2.006, 1.259, -10.309], [-5.973, 1.355, -10.205], [-10.012, 1.35, -10.196], [-7.991, 5.811, -9.839], [-4.004, 5.72, -9.81], [-11.997, 5.729, -9.82], [-1.995, 2.77, -8.133], [-6.007, 2.826, -8.08], [-9.99, 2.831, -8.078], [-7.996, 4.408, -7.943], [-3.984, 4.352, -7.926], [-0.009, 4.358, -7.932], [-8.004, 0.0, -6.003], [-10.005, 1.308, -6.003], [-4.002, 0.0, -6.003], [-6.003, 1.308, -6.003], [0.0, 0.0, -6.003], [-2.001, 1.308, -6.003], [-8.004, 4.406, -4.002], [-10.005, 2.857, -4.002], [-4.002, 4.406, -4.002], [-6.003, 2.857, -4.002], [0.0, 4.406, -4.002], [-2.001, 2.857, -4.002], [-8.004, 0.0, -2.001], [-10.005, 1.308, -2.001], [-4.002, 0.0, -2.001], [-6.003, 1.308, -2.001], [0.0, 0.0, -2.001], [-2.001, 1.308, -2.001], [-8.004, 4.406, 0.0], [-10.005, 2.857, 0.0], [-4.002, 4.406, 0.0], [-6.003, 2.857, 0.0], [0.0, 4.406, 0.0], [-2.001, 2.857, 0.0], [-8.004, 0.0, 2.001], [-10.005, 1.308, 2.001], [-4.002, 0.0, 2.001], [-6.003, 1.308, 2.001], [0.0, 0.0, 2.001], [-2.001, 1.308, 2.001], [-8.004, 4.406, 4.002], [-10.005, 2.857, 4.002], [-4.002, 4.406, 4.002], [-6.003, 2.857, 4.002], [0.0, 4.406, 4.002], [-2.001, 2.857, 4.002], [-8.004, 0.0, 6.003], [-10.005, 1.308, 6.003], [-4.002, 0.0, 6.003], [-6.003, 1.308, 6.003], [0.0, 0.0, 6.003], [-2.001, 1.308, 6.003], [-8.006, 4.406, 7.995], [-0.005, 4.406, 7.995], [-4.006, 4.426, 8.046], [-5.996, 2.872, 7.988], [-2.016, 2.873, 7.989], [-10.009, 2.862, 8.006], [-8.023, 5.72, 9.982], [-12.005, 5.719, 9.984], [-2.011, 1.293, 9.967], [-6.009, 1.292, 9.966], [-10.014, 1.293, 9.995], [-4.011, 5.733, 10.073], [-8.03, 4.38, 11.938], [-12.003, 4.378, 11.938], [-1.988, 2.738, 12.007], [-6.047, 2.735, 12.007], [-10.016, 2.728, 12.062], [-4.017, 4.519, 12.196], [-8.364, 4.9, 14.27], [-11.667, 4.903, 14.271], [-2.591, 4.887, 14.34], [-5.429, 4.891, 14.34], [-8.536, 1.975, 14.402], [-11.49, 1.972, 14.404], [-2.476, 1.919, 14.457], [-5.54, 1.919, 14.455], [-10.012, 3.376, 16.267], [-4.008, 3.432, 16.318], [-1.007, 0.574, 16.343], [-7.009, 0.573, 16.337], [-10.012, 0.489, 16.381], [-7.017, 3.439, 16.414], [-0.998, 3.441, 16.417], [-4.006, 0.571, 16.451], [-5.514, 2.001, 18.404], [-2.5, 4.853, 18.398], [-11.498, 1.975, 18.377], [-8.518, 4.833, 18.379], [-5.516, 4.853, 18.394], [-2.502, 2.002, 18.407], [-11.501, 4.834, 18.383], [-8.52, 1.976, 18.373], [-7.014, 3.422, 20.336], [-4.009, 0.562, 20.337], [-0.992, 3.42, 20.336], [-9.999, 0.545, 20.324], [-4.009, 3.42, 20.523], [-0.999, 0.564, 20.504], [-10.004, 3.405, 20.504], [-7.01, 0.566, 20.499], [-5.522, 4.853, 22.539], [-2.521, 1.988, 22.529], [-11.488, 4.844, 22.527], [-8.501, 1.986, 22.536], [-5.518, 1.99, 22.539], [-2.519, 4.849, 22.529], [-11.487, 1.984, 22.527], [-8.498, 4.849, 22.539], [-7.009, 3.429, 24.594], [-4.024, 0.562, 24.586], [-1.003, 3.409, 24.522], [-9.991, 0.56, 24.585], [-4.04, 3.417, 24.733], [-1.002, 0.55, 24.695], [-9.975, 3.415, 24.733], [-7.008, 0.571, 24.765], [-8.494, 2.006, 26.73], [-5.526, 4.846, 26.726], [-2.487, 1.977, 26.63], [-11.52, 4.835, 26.63], [-8.487, 4.847, 26.724], [-5.519, 2.009, 26.731], [-2.494, 4.838, 26.627], [-11.528, 1.976, 26.633], [-10.093, 3.431, 28.618], [-7.003, 0.593, 28.71], [-3.908, 3.436, 28.618], [-1.006, 0.484, 28.616], [-7.002, 3.451, 29.261], [-3.954, 0.594, 28.69], [-1.003, 3.338, 28.686], [-10.057, 0.589, 28.692]]}, "structure_relaxed_in_r2scan": {"lattice_angstrom": [[0.0, 5.714, 0.0], [-12.006, 0.0, 0.0], [0.992, -1.993, 46.113]], "species": ["Al", "Al", "Al", "Al", "Al", "Al", "Al", "Al", "Al", "Hf", "Al", "Al", "Al", "Al", "Hf", "Hf", "Hf", "P", "P", "P", "P", "P", "P", "Ga", "Ga", "Ga", "In", "In", "In", "P", "P", "P", "Ga", "P", "Ga", "P", "Ga", "P", "P", "In", "P", "In", "P", "In", "Ga", "P", "Ga", "P", "Ga", "P", "P", "In", "P", "In", "P", "In", "Ga", "P", "Ga", "P", "Ga", "P", "P", "In", "P", "In", "P", "In", "Ga", "P", "Ga", "P", "Ga", "P", "P", "P", "P", "In", "In", "In", "Ga", "Ga", "P", "P", "P", "Ga", "P", "P", "In", "In", "In", "P", "Al", "Al", "Al", "Al", "Al", "Al", "Al", "Al", "Al", "Al", "Al", "Al", "Hf", "Hf", "Hf", "Hf", "Al", "Al", "Al", "Al", "Al", "Al", "Al", "Al", "Hf", "Hf", "Hf", "Hf", "Al", "Al", "Al", "Al", "Al", "Al", "Al", "Al", "Al", "Al", "Al", "Al", "Al", "Al", "Al", "Al", "Hf", "Hf", "Hf", "Hf", "Al", "Al", "Al", "Al", "Al", "Al", "Al", "Al", "Hf", "Hf", "Hf", "Hf", "Al", "Al", "Al", "Al"], "cartesian_positions_angstrom": [[-6.146, 1.214, -15.364], [-9.842, 1.213, -15.365], [-3.355, 0.964, -15.385], [-0.624, 0.95, -15.409], [-3.376, 3.895, -15.316], [-0.617, 3.905, -15.351], [-6.109, 4.17, -15.261], [-9.886, 4.167, -15.253], [-7.993, 2.698, -14.455], [-7.989, 5.583, -13.471], [-10.936, 5.805, -13.072], [-5.019, 5.789, -13.097], [-3.256, 2.31, -13.007], [-0.658, 2.342, -13.104], [-1.974, 5.33, -13.012], [-9.885, 2.752, -12.449], [-6.069, 2.749, -12.475], [-3.977, 4.19, -11.692], [-11.986, 4.185, -11.697], [-7.972, 4.049, -11.433], [-2.008, 1.238, -10.26], [-5.971, 1.35, -10.19], [-10.02, 1.346, -10.182], [-7.992, 5.793, -9.844], [-4.001, 5.698, -9.801], [-12.006, 5.706, -9.813], [-1.998, 2.767, -8.139], [-6.012, 2.813, -8.074], [-9.992, 2.818, -8.073], [-8.0, 4.394, -7.94], [-3.996, 4.336, -7.913], [-0.004, 4.342, -7.92], [-8.004, 0.0, -6.003], [-10.005, 1.308, -6.003], [-4.002, 0.0, -6.003], [-6.003, 1.308, -6.003], [0.0, 0.0, -6.003], [-2.001, 1.308, -6.003], [-8.004, 4.406, -4.002], [-10.005, 2.857, -4.002], [-4.002, 4.406, -4.002], [-6.003, 2.857, -4.002], [0.0, 4.406, -4.002], [-2.001, 2.857, -4.002], [-8.004, 0.0, -2.001], [-10.005, 1.308, -2.001], [-4.002, 0.0, -2.001], [-6.003, 1.308, -2.001], [0.0, 0.0, -2.001], [-2.001, 1.308, -2.001], [-8.004, 4.406, 0.0], [-10.005, 2.857, 0.0], [-4.002, 4.406, 0.0], [-6.003, 2.857, 0.0], [0.0, 4.406, 0.0], [-2.001, 2.857, 0.0], [-8.004, 0.0, 2.001], [-10.005, 1.308, 2.001], [-4.002, 0.0, 2.001], [-6.003, 1.308, 2.001], [0.0, 0.0, 2.001], [-2.001, 1.308, 2.001], [-8.004, 4.406, 4.002], [-10.005, 2.857, 4.002], [-4.002, 4.406, 4.002], [-6.003, 2.857, 4.002], [0.0, 4.406, 4.002], [-2.001, 2.857, 4.002], [-8.004, 0.0, 6.003], [-10.005, 1.308, 6.003], [-4.002, 0.0, 6.003], [-6.003, 1.308, 6.003], [0.0, 0.0, 6.003], [-2.001, 1.308, 6.003], [-8.007, 4.403, 7.996], [-0.004, 4.404, 7.996], [-4.004, 4.426, 8.046], [-5.995, 2.875, 7.99], [-2.014, 2.874, 7.99], [-10.009, 2.854, 8.02], [-8.02, 5.702, 9.995], [-12.001, 5.704, 9.995], [-2.002, 1.298, 9.97], [-6.014, 1.298, 9.969], [-10.01, 1.284, 10.013], [-4.008, 5.748, 10.072], [-8.017, 4.364, 11.951], [-12.005, 4.364, 11.95], [-2.012, 2.732, 12.024], [-6.005, 2.731, 12.024], [-10.013, 2.722, 12.092], [-4.01, 4.576, 12.225], [-8.361, 4.919, 14.278], [-11.668, 4.921, 14.278], [-2.589, 4.875, 14.353], [-5.426, 4.874, 14.353], [-8.538, 1.944, 14.419], [-11.492, 1.944, 14.42], [-2.443, 1.903, 14.474], [-5.57, 1.904, 14.475], [-10.012, 3.363, 16.265], [-4.009, 3.426, 16.304], [-1.006, 0.576, 16.352], [-7.01, 0.574, 16.352], [-10.011, 0.482, 16.389], [-7.023, 3.44, 16.384], [-0.997, 3.44, 16.389], [-4.007, 0.571, 16.437], [-5.516, 1.995, 18.376], [-2.502, 4.857, 18.368], [-11.504, 1.969, 18.353], [-8.515, 4.83, 18.358], [-5.513, 4.856, 18.364], [-2.498, 1.995, 18.38], [-11.505, 4.83, 18.36], [-8.518, 1.968, 18.35], [-7.01, 3.422, 20.334], [-4.007, 0.563, 20.345], [-1.002, 3.424, 20.334], [-10.008, 0.541, 20.338], [-4.011, 3.418, 20.487], [-1.002, 0.564, 20.486], [-10.004, 3.401, 20.491], [-7.01, 0.562, 20.477], [-5.516, 4.844, 22.523], [-2.515, 1.994, 22.52], [-11.496, 4.843, 22.514], [-8.499, 1.991, 22.527], [-5.515, 2.001, 22.526], [-2.522, 4.847, 22.52], [-11.497, 1.981, 22.52], [-8.491, 4.842, 22.518], [-7.007, 3.424, 24.599], [-4.022, 0.562, 24.589], [-1.003, 3.41, 24.547], [-9.989, 0.563, 24.589], [-4.027, 3.42, 24.725], [-1.0, 0.554, 24.689], [-9.986, 3.42, 24.722], [-7.005, 0.569, 24.723], [-8.477, 2.011, 26.716], [-5.533, 4.85, 26.702], [-2.477, 1.989, 26.651], [-11.524, 4.827, 26.643], [-8.477, 4.85, 26.701], [-5.532, 2.01, 26.719], [-2.485, 4.826, 26.642], [-11.536, 1.989, 26.65], [-10.059, 3.433, 28.614], [-7.004, 0.585, 28.705], [-3.947, 3.442, 28.616], [-1.006, 0.5, 28.616], [-7.004, 3.441, 29.049], [-3.95, 0.595, 28.679], [-1.004, 3.348, 28.668], [-10.059, 0.589, 28.673]]}}, {"contact_face": "(001)", "contact_strains_percent": [1.6, -5.1], "area_angstrom2": 91.5, "formula": "Al84Ga28Hf24In28P58", "electron_barrier_eV": 0.79, "hole_barrier_eV": 0.95, "interface_energy_J_per_m2": 1.15, "k_mesh": [6, 2, 1], "largest_force_eV_per_angstrom": 0.053, "relaxation_settled": true, "thickest_mixed_layer_angstrom": 0.0, "contact_atoms": 108, "contact_atoms_over_3.6_angstrom_from_the_semiconductors": 84, "structure_from_the_learned_potential": {"lattice_angstrom": [[0.0, 5.714, 0.0], [-16.008, 0.0, 0.0], [-7.455, -0.029, 48.175]], "species": ["Al", "Al", "Al", "Al", "Al", "Al", "Hf", "Hf", "Hf", "Hf", "Hf", "Hf", "Al", "Al", "Al", "Al", "Al", "Al", "Al", "Al", "Al", "Al", "Al", "Al", "P", "P", "P", "Ga", "P", "Ga", "P", "Ga", "Ga", "In", "In", "In", "In", "P", "P", "P", "P", "P", "P", "P", "P", "Ga", "Ga", "Ga", "Ga", "In", "In", "In", "In", "P", "P", "P", "P", "Ga", "P", "Ga", "P", "Ga", "P", "Ga", "P", "P", "In", "P", "In", "P", "In", "P", "In", "Ga", "P", "Ga", "P", "Ga", "P", "Ga", "P", "P", "In", "P", "In", "P", "In", "P", "In", "Ga", "P", "Ga", "P", "Ga", "P", "Ga", "P", "P", "In", "P", "In", "P", "In", "P", "In", "Ga", "P", "Ga", "P", "Ga", "P", "Ga", "P", "P", "P", "P", "P", "In", "In", "In", "In", "Ga", "Ga", "Ga", "P", "P", "P", "P", "Ga", "P", "P", "P", "In", "In", "In", "In", "P", "P", "Al", "Al", "Al", "Al", "Al", "Al", "Al", "Al", "Al", "Al", "Al", "Al", "Hf", "Hf", "Hf", "Hf", "Hf", "Al", "Hf", "Al", "Al", "Al", "Al", "Al", "Al", "Al", "Al", "Al", "Al", "Al", "Al", "Al", "Al", "Al", "Al", "Al", "Al", "Al", "Al", "Al", "Al", "Al", "Hf", "Hf", "Hf", "Hf", "Hf", "Hf", "Al", "Al", "Al", "Al", "Al", "Al", "Al", "Al", "Al", "Al", "Al", "Al", "Hf", "Hf", "Hf", "Hf", "Hf", "Hf", "Al", "Al", "Al", "Al", "Al", "Al", "Al", "Al", "Al", "Al", "Al", "Al", "Al", "Al", "Al", "Al", "Al", "Al"], "cartesian_positions_angstrom": [[-9.878, 0.489, -18.632], [-12.559, 3.4, -18.585], [-7.212, 3.311, -18.543], [-15.233, 0.388, -18.545], [-4.558, 0.369, -18.47], [-1.894, 3.205, -18.481], [-9.871, 3.328, -18.498], [-1.889, 0.352, -18.474], [-12.555, 0.559, -18.476], [-7.22, 0.447, -18.462], [-15.24, 3.232, -18.445], [-4.553, 3.228, -18.426], [-11.166, 4.876, -16.545], [-13.912, 4.761, -16.478], [-8.61, 1.841, -16.45], [-3.215, 1.756, -16.389], [-5.874, 4.739, -16.38], [-0.603, 1.727, -16.38], [-3.218, 4.617, -16.35], [-0.563, 4.599, -16.349], [-11.218, 2.048, -16.356], [-8.498, 4.619, -16.347], [-5.964, 1.93, -16.321], [-13.907, 1.891, -16.305], [-12.439, 3.69, -14.966], [-9.978, 1.255, -14.225], [-1.986, 1.447, -14.208], [-4.008, 5.591, -14.085], [-5.98, 1.25, -14.044], [-0.038, 5.521, -14.037], [-14.068, 1.16, -14.021], [-7.921, 5.51, -14.012], [-12.016, 5.674, -13.661], [-10.0, 2.807, -12.112], [-2.006, 2.867, -12.081], [-5.98, 2.856, -12.056], [-13.998, 2.846, -12.06], [-3.986, 4.42, -12.018], [-0.01, 4.384, -11.97], [-8.007, 4.361, -11.968], [-11.971, 4.367, -11.744], [-2.0, 1.301, -10.068], [-5.993, 1.296, -10.042], [-9.985, 1.302, -10.042], [-14.0, 1.302, -10.014], [-3.996, 5.707, -10.004], [0.007, 5.714, -9.988], [-7.997, 5.702, -9.985], [-11.988, 5.729, -9.85], [-2.002, 2.836, -8.03], [-5.992, 2.841, -8.019], [-9.982, 2.848, -8.018], [-14.022, 2.854, -8.008], [-3.995, 4.4, -8.012], [-0.011, 4.404, -8.002], [-7.987, 4.401, -7.999], [-11.999, 4.377, -7.935], [-12.006, 0.0, -6.003], [-14.007, 1.308, -6.003], [-8.004, 0.0, -6.003], [-10.005, 1.308, -6.003], [-4.002, 0.0, -6.003], [-6.003, 1.308, -6.003], [0.0, 0.0, -6.003], [-2.001, 1.308, -6.003], [-12.006, 4.406, -4.002], [-14.007, 2.857, -4.002], [-8.004, 4.406, -4.002], [-10.005, 2.857, -4.002], [-4.002, 4.406, -4.002], [-6.003, 2.857, -4.002], [0.0, 4.406, -4.002], [-2.001, 2.857, -4.002], [-12.006, 0.0, -2.001], [-14.007, 1.308, -2.001], [-8.004, 0.0, -2.001], [-10.005, 1.308, -2.001], [-4.002, 0.0, -2.001], [-6.003, 1.308, -2.001], [0.0, 0.0, -2.001], [-2.001, 1.308, -2.001], [-12.006, 4.406, 0.0], [-14.007, 2.857, 0.0], [-8.004, 4.406, 0.0], [-10.005, 2.857, 0.0], [-4.002, 4.406, 0.0], [-6.003, 2.857, 0.0], [0.0, 4.406, 0.0], [-2.001, 2.857, 0.0], [-12.006, 0.0, 2.001], [-14.007, 1.308, 2.001], [-8.004, 0.0, 2.001], [-10.005, 1.308, 2.001], [-4.002, 0.0, 2.001], [-6.003, 1.308, 2.001], [0.0, 0.0, 2.001], [-2.001, 1.308, 2.001], [-12.006, 4.406, 4.002], [-14.007, 2.857, 4.002], [-8.004, 4.406, 4.002], [-10.005, 2.857, 4.002], [-4.002, 4.406, 4.002], [-6.003, 2.857, 4.002], [0.0, 4.406, 4.002], [-2.001, 2.857, 4.002], [-12.006, 0.0, 6.003], [-14.007, 1.308, 6.003], [-8.004, 0.0, 6.003], [-10.005, 1.308, 6.003], [-4.002, 0.0, 6.003], [-6.003, 1.308, 6.003], [0.0, 0.0, 6.003], [-2.001, 1.308, 6.003], [-12.009, 4.359, 7.902], [-7.992, 4.405, 8.008], [-0.019, 4.406, 8.009], [-4.005, 4.424, 8.067], [-9.978, 2.848, 8.014], [-14.042, 2.849, 8.015], [-2.025, 2.86, 8.007], [-5.985, 2.859, 8.007], [-12.014, 5.734, 9.786], [-7.993, 5.711, 10.003], [-0.026, 5.711, 10.005], [-14.026, 1.287, 10.02], [-10.0, 1.288, 10.02], [-5.989, 1.285, 10.003], [-2.029, 1.286, 10.003], [-4.009, 5.7, 10.125], [-12.014, 4.252, 11.584], [-7.946, 4.4, 11.993], [-0.076, 4.399, 11.995], [-9.897, 2.783, 12.089], [-14.134, 2.782, 12.088], [-1.999, 2.69, 12.082], [-6.028, 2.686, 12.084], [-4.015, 4.461, 12.266], [-12.017, 5.747, 13.19], [-8.0, 4.818, 14.406], [-0.019, 4.823, 14.41], [-5.33, 4.804, 14.493], [-2.688, 4.8, 14.491], [-10.637, 1.754, 14.565], [-13.382, 1.76, 14.569], [-16.003, 1.91, 14.589], [-8.018, 1.912, 14.59], [-2.646, 1.843, 14.555], [-5.366, 1.841, 14.554], [-13.371, 4.56, 14.745], [-10.658, 4.564, 14.748], [-1.33, 3.348, 16.617], [-6.678, 3.345, 16.617], [-4.005, 0.457, 16.616], [-9.322, 0.386, 16.662], [-14.695, 0.387, 16.662], [-4.005, 3.326, 16.595], [-12.008, 3.125, 16.706], [-6.666, 0.481, 16.668], [-1.346, 0.484, 16.67], [-12.01, 0.286, 16.785], [-9.331, 3.225, 16.822], [-14.687, 3.226, 16.823], [-13.349, 1.788, 18.913], [-16.019, 4.702, 18.883], [-2.676, 1.878, 18.849], [-5.335, 4.719, 18.853], [-7.99, 1.829, 18.88], [-10.673, 4.658, 18.908], [-10.667, 1.788, 18.915], [-13.344, 4.66, 18.91], [-16.026, 1.832, 18.882], [-2.674, 4.722, 18.854], [-5.333, 1.878, 18.852], [-7.998, 4.701, 18.885], [-12.01, 3.243, 21.046], [-14.681, 0.399, 21.039], [-1.341, 3.276, 21.011], [-4.006, 0.424, 20.994], [-6.671, 3.272, 21.014], [-9.339, 0.395, 21.041], [-12.009, 0.384, 21.155], [-14.68, 3.255, 21.14], [-1.341, 0.418, 21.123], [-4.005, 3.28, 21.116], [-6.67, 0.414, 21.124], [-9.338, 3.251, 21.141], [-10.673, 4.673, 23.192], [-13.344, 1.824, 23.19], [-16.015, 4.694, 23.177], [-2.674, 1.846, 23.166], [-5.34, 4.7, 23.169], [-8.005, 1.827, 23.182], [-13.345, 4.679, 23.19], [-16.014, 1.838, 23.177], [-2.674, 4.706, 23.166], [-5.34, 1.843, 23.169], [-8.006, 4.685, 23.182], [-10.675, 1.82, 23.192], [-12.006, 0.387, 25.235], [-14.673, 3.262, 25.227], [-1.336, 0.418, 25.218], [-4.005, 3.279, 25.208], [-6.67, 0.402, 25.226], [-9.338, 3.243, 25.232], [-12.006, 3.244, 25.352], [-14.675, 0.405, 25.327], [-1.336, 3.275, 25.309], [-4.005, 0.422, 25.31], [-6.672, 3.26, 25.327], [-9.339, 0.388, 25.334], [-13.338, 4.679, 27.488], [-15.998, 1.858, 27.458], [-2.676, 4.724, 27.451], [-5.342, 1.857, 27.464], [-8.008, 4.65, 27.478], [-10.674, 1.794, 27.491], [-10.675, 4.648, 27.49], [-13.333, 1.813, 27.488], [-16.004, 4.707, 27.465], [-2.667, 1.877, 27.451], [-5.344, 4.714, 27.472], [-8.011, 1.804, 27.484]]}, "structure_relaxed_in_r2scan": {"lattice_angstrom": [[0.0, 5.714, 0.0], [-16.008, 0.0, 0.0], [-7.452, -0.001, 48.123]], "species": ["Al", "Al", "Al", "Al", "Al", "Al", "Hf", "Hf", "Hf", "Hf", "Hf", "Hf", "Al", "Al", "Al", "Al", "Al", "Al", "Al", "Al", "Al", "Al", "Al", "Al", "P", "P", "P", "Ga", "P", "Ga", "P", "Ga", "Ga", "In", "In", "In", "In", "P", "P", "P", "P", "P", "P", "P", "P", "Ga", "Ga", "Ga", "Ga", "In", "In", "In", "In", "P", "P", "P", "P", "Ga", "P", "Ga", "P", "Ga", "P", "Ga", "P", "P", "In", "P", "In", "P", "In", "P", "In", "Ga", "P", "Ga", "P", "Ga", "P", "Ga", "P", "P", "In", "P", "In", "P", "In", "P", "In", "Ga", "P", "Ga", "P", "Ga", "P", "Ga", "P", "P", "In", "P", "In", "P", "In", "P", "In", "Ga", "P", "Ga", "P", "Ga", "P", "Ga", "P", "P", "P", "P", "P", "In", "In", "In", "In", "Ga", "Ga", "Ga", "P", "P", "P", "P", "Ga", "P", "P", "P", "In", "In", "In", "In", "P", "P", "Al", "Al", "Al", "Al", "Al", "Al", "Al", "Al", "Al", "Al", "Al", "Al", "Hf", "Hf", "Hf", "Hf", "Hf", "Al", "Hf", "Al", "Al", "Al", "Al", "Al", "Al", "Al", "Al", "Al", "Al", "Al", "Al", "Al", "Al", "Al", "Al", "Al", "Al", "Al", "Al", "Al", "Al", "Al", "Hf", "Hf", "Hf", "Hf", "Hf", "Hf", "Al", "Al", "Al", "Al", "Al", "Al", "Al", "Al", "Al", "Al", "Al", "Al", "Hf", "Hf", "Hf", "Hf", "Hf", "Hf", "Al", "Al", "Al", "Al", "Al", "Al", "Al", "Al", "Al", "Al", "Al", "Al", "Al", "Al", "Al", "Al", "Al", "Al"], "cartesian_positions_angstrom": [[-9.88, 0.474, -18.578], [-12.556, 3.366, -18.601], [-7.217, 3.287, -18.527], [-15.247, 0.355, -18.506], [-4.56, 0.34, -18.471], [-1.894, 3.19, -18.477], [-9.876, 3.311, -18.505], [-1.9, 0.336, -18.474], [-12.567, 0.527, -18.462], [-7.227, 0.423, -18.458], [-15.237, 3.2, -18.445], [-4.555, 3.195, -18.439], [-11.162, 4.856, -16.533], [-13.899, 4.697, -16.493], [-8.615, 1.839, -16.431], [-3.214, 1.739, -16.384], [-5.872, 4.714, -16.435], [-0.621, 1.732, -16.378], [-3.213, 4.566, -16.353], [-0.577, 4.566, -16.356], [-11.223, 2.057, -16.365], [-8.489, 4.602, -16.351], [-5.978, 1.932, -16.33], [-13.918, 1.862, -16.312], [-12.429, 3.691, -14.944], [-9.959, 1.327, -14.181], [-1.978, 1.449, -14.228], [-3.983, 5.566, -14.091], [-5.981, 1.205, -14.071], [-0.028, 5.515, -14.061], [-14.07, 1.184, -14.005], [-7.993, 5.514, -14.02], [-11.996, 5.717, -13.669], [-10.002, 2.854, -12.095], [-2.002, 2.853, -12.094], [-5.99, 2.831, -12.094], [-13.994, 2.87, -12.068], [-3.987, 4.397, -12.017], [-0.014, 4.388, -11.979], [-7.994, 4.375, -11.958], [-11.978, 4.402, -11.746], [-2.0, 1.3, -10.072], [-5.989, 1.309, -10.049], [-9.985, 1.318, -10.038], [-14.002, 1.323, -10.019], [-3.997, 5.702, -10.015], [0.008, 5.718, -9.997], [-7.99, 5.712, -9.986], [-11.988, 5.751, -9.85], [-2.002, 2.837, -8.039], [-5.991, 2.845, -8.026], [-9.979, 2.856, -8.02], [-14.024, 2.86, -8.01], [-3.995, 4.403, -8.009], [-0.011, 4.41, -8.001], [-7.986, 4.408, -7.993], [-12.0, 4.385, -7.936], [-12.006, 0.0, -6.003], [-14.007, 1.308, -6.003], [-8.004, 0.0, -6.003], [-10.005, 1.308, -6.003], [-4.002, 0.0, -6.003], [-6.003, 1.308, -6.003], [0.0, 0.0, -6.003], [-2.001, 1.308, -6.003], [-12.006, 4.406, -4.002], [-14.007, 2.857, -4.002], [-8.004, 4.406, -4.002], [-10.005, 2.857, -4.002], [-4.002, 4.406, -4.002], [-6.003, 2.857, -4.002], [0.0, 4.406, -4.002], [-2.001, 2.857, -4.002], [-12.006, 0.0, -2.001], [-14.007, 1.308, -2.001], [-8.004, 0.0, -2.001], [-10.005, 1.308, -2.001], [-4.002, 0.0, -2.001], [-6.003, 1.308, -2.001], [0.0, 0.0, -2.001], [-2.001, 1.308, -2.001], [-12.006, 4.406, 0.0], [-14.007, 2.857, 0.0], [-8.004, 4.406, 0.0], [-10.005, 2.857, 0.0], [-4.002, 4.406, 0.0], [-6.003, 2.857, 0.0], [0.0, 4.406, 0.0], [-2.001, 2.857, 0.0], [-12.006, 0.0, 2.001], [-14.007, 1.308, 2.001], [-8.004, 0.0, 2.001], [-10.005, 1.308, 2.001], [-4.002, 0.0, 2.001], [-6.003, 1.308, 2.001], [0.0, 0.0, 2.001], [-2.001, 1.308, 2.001], [-12.006, 4.406, 4.002], [-14.007, 2.857, 4.002], [-8.004, 4.406, 4.002], [-10.005, 2.857, 4.002], [-4.002, 4.406, 4.002], [-6.003, 2.857, 4.002], [0.0, 4.406, 4.002], [-2.001, 2.857, 4.002], [-12.006, 0.0, 6.003], [-14.007, 1.308, 6.003], [-8.004, 0.0, 6.003], [-10.005, 1.308, 6.003], [-4.002, 0.0, 6.003], [-6.003, 1.308, 6.003], [0.0, 0.0, 6.003], [-2.001, 1.308, 6.003], [-12.008, 4.342, 7.903], [-7.992, 4.407, 8.013], [-0.018, 4.407, 8.013], [-4.005, 4.432, 8.058], [-9.97, 2.835, 8.031], [-14.047, 2.836, 8.031], [-2.026, 2.866, 8.005], [-5.984, 2.866, 8.005], [-12.011, 5.698, 9.802], [-7.982, 5.697, 10.028], [-0.032, 5.698, 10.027], [-14.02, 1.264, 10.036], [-10.002, 1.264, 10.036], [-5.997, 1.305, 9.997], [-2.017, 1.305, 9.997], [-4.007, 5.733, 10.114], [-12.012, 4.222, 11.626], [-7.911, 4.384, 12.024], [-0.104, 4.384, 12.023], [-9.86, 2.767, 12.104], [-14.165, 2.767, 12.104], [-2.081, 2.701, 12.089], [-5.936, 2.699, 12.09], [-4.009, 4.576, 12.286], [-12.01, 5.786, 13.19], [-7.981, 4.829, 14.437], [-0.033, 4.832, 14.434], [-5.324, 4.798, 14.511], [-2.689, 4.798, 14.511], [-10.633, 1.745, 14.617], [-13.386, 1.742, 14.616], [-15.997, 1.878, 14.603], [-8.022, 1.878, 14.604], [-2.642, 1.841, 14.55], [-5.37, 1.842, 14.551], [-13.361, 4.595, 14.761], [-10.66, 4.597, 14.762], [-1.323, 3.341, 16.604], [-6.688, 3.34, 16.605], [-4.005, 0.471, 16.631], [-9.323, 0.385, 16.685], [-14.696, 0.384, 16.685], [-4.006, 3.337, 16.576], [-12.01, 3.138, 16.703], [-6.661, 0.476, 16.658], [-1.35, 0.476, 16.658], [-12.01, 0.29, 16.824], [-9.332, 3.221, 16.821], [-14.687, 3.22, 16.823], [-13.34, 1.796, 18.903], [-16.023, 4.7, 18.865], [-2.674, 1.874, 18.824], [-5.333, 4.715, 18.833], [-7.997, 1.837, 18.869], [-10.669, 4.669, 18.905], [-10.677, 1.796, 18.904], [-13.348, 4.667, 18.903], [-16.022, 1.837, 18.867], [-2.678, 4.716, 18.832], [-5.337, 1.874, 18.825], [-7.995, 4.698, 18.867], [-12.008, 3.249, 21.045], [-14.679, 0.406, 21.036], [-1.339, 3.275, 21.007], [-4.005, 0.413, 20.99], [-6.671, 3.275, 21.012], [-9.338, 0.406, 21.04], [-12.008, 0.393, 21.136], [-14.679, 3.265, 21.116], [-1.34, 0.417, 21.095], [-4.005, 3.267, 21.079], [-6.67, 0.416, 21.097], [-9.339, 3.266, 21.118], [-10.673, 4.684, 23.179], [-13.345, 1.83, 23.178], [-16.014, 4.693, 23.159], [-2.672, 1.843, 23.147], [-5.339, 4.703, 23.148], [-8.005, 1.834, 23.167], [-13.344, 4.684, 23.177], [-16.014, 1.836, 23.16], [-2.677, 4.705, 23.146], [-5.342, 1.841, 23.15], [-8.003, 4.692, 23.165], [-10.67, 1.83, 23.181], [-12.009, 0.397, 25.227], [-14.678, 3.257, 25.218], [-1.34, 0.412, 25.207], [-4.007, 3.28, 25.196], [-6.674, 0.402, 25.22], [-9.338, 3.265, 25.226], [-12.006, 3.252, 25.328], [-14.678, 0.401, 25.318], [-1.338, 3.272, 25.301], [-4.006, 0.424, 25.302], [-6.673, 3.261, 25.308], [-9.341, 0.403, 25.333], [-13.339, 4.68, 27.464], [-16.006, 1.851, 27.441], [-2.677, 4.726, 27.436], [-5.337, 1.86, 27.454], [-8.012, 4.656, 27.467], [-10.673, 1.805, 27.475], [-10.68, 4.665, 27.473], [-13.334, 1.811, 27.473], [-16.005, 4.708, 27.444], [-2.677, 1.875, 27.435], [-5.348, 4.708, 27.447], [-8.014, 1.808, 27.469]]}}], "notes_on_the_results": {"notes": ["in cell 2 the two interfaces together are rich in the semiconductor's anions, as the search could choose among a face's endings and add atoms; a real contact with fewer to draw on could have another barrier", "in 1 of its 3 cells the two crystals have mixed, so the interface isn't abrupt: the barrier there is that of the mixed layer found, and not of the contact's own crystal and face, and the interface energy includes the heat of that reaction, as far as this thin cell and short search let it go", "the search could add or remove atoms at the chemical potentials given, as if from a reservoir, and the interface energy includes what that gained; had the two crystals been their only source, with pure elements left over or the alloy's proportions shifted, the same cells would give 1.38 J/m², or less if those elements reacted in turn"]}, "run_times": ["structure search with the learned potential PET-MAD, 3 runs (156 to 222 atoms): 697 to 1,197 s each on 16 vCPUs (AMD EPYC).", "r²SCAN relaxation in our DFT code, 3 runs (156 to 222 atoms): 168 to 835 s each on 16 vCPUs (AMD EPYC, Intel Xeon).", "r²SCAN single point in our DFT code (186 atoms): 821 s on 16 vCPUs (AMD EPYC).", "r²SCAN single point in our DFT code (156 atoms): 203 s on 16 vCPUs (Intel Xeon).", "r²SCAN single point in our DFT code (222 atoms): 306 s on 60 vCPUs (Intel Xeon)."]}